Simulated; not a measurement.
{"property": "core-level binding energies and their shifts (XPS)", "surface": "bare β-Si₃N₄(0001)", "species": "Mo(CO)6 (hexacarbonylmolybdenum), adsorbed whole. 2 of its C are each bonded to 1 N of the surface; its Mo is bonded to 1 Si of the surface; 2 of its O are each bonded to 1 Si of the surface.", "structure_from": "r²SCAN+rVV10 in our DFT code relaxed it, after a search with a learned potential. It's a structure in which the adsorbate stays whole, but not the lowest. In that functional it lies at -5.17 eV from the clean slab and the free adsorbate.", "series": ["Core levels after adsorption of compounds of Mo on bare β-Si₃N₄(0001), changing the ligands", "Core levels after adsorption of Mo(CO)6 on β-Si₃N₄(0001), changing how the surface is ended"], "slab": "The slab was cut from the bulk crystal, with five atomic planes. Its lowest layers are held at the bulk's places, and their cut bonds are capped with H. Its top was annealed with the learned potential PET-MAD-S 1.6, and r²SCAN+rVV10 then chose among several forms. Here its cell has 45 Si, 60 N, 18 H, Mo, 6 C and 6 O in all, on 1.50 nm², which makes 0.67 of the added species per nm². This is the cleaved face, whose threefold Si and twofold N atoms have states in the gap. The crystal's own narrow channels run straight through the slab, to its held back. The clean face is metastable, as a rearranged form of a slab of 123 atoms lies about 1.5 eV lower in r²SCAN+rVV10.", "definition": "A binding energy is the energy that takes one electron out of that atom's core shell, with the other electrons relaxed and the nuclei held, as in the main line of an X-ray photoelectron spectrum (XPS). It counts from the clean face's vacuum level, with the substrate's own lines held where they are on the clean face, as spectra are aligned in practice. A measured spectrum counts from the sample's Fermi level, and so lies several eV lower, so it's the distances between the lines here, the substrate's included, that compare with one. A shift is this line less the other, so that a positive one is a higher binding energy. Its initial-state part is the change in the depth of the shell's Kohn–Sham level without a hole, and its final-state part is the rest, which is negative where the hole is better screened. Satellites, multiplets and vibrations are left out.", "method": "Plane-wave PAW DFT in VASP 6.6.1, in r²SCAN, HSE06 and PBEsol, all on that one structure, with a cutoff of 450 eV, real-space projectors, Gaussian smearing of 0.05 eV, the Γ point, and the Coulomb kernel cut off across the vacuum. The PAW files are Si_GW, N_GW, H, Mo_sv, C and O. Each energy is the difference of two self-consistent total energies, with and without the hole (ΔSCF). The hole is spherical and has no spin, and the rest of the core is frozen. The runs have no spin. The electron leaves the slab. Our own classical correction turns the thin slab, with a hole in every cell, into a thick solid with one hole. It treats the hole as a charge in a layered dielectric (after Komsa and Pasquarello, Phys. Rev. Lett. 110, 095505, 2013), whose permittivity is the slab's own answer to a field in r²SCAN. With a hole the bands' fillings are held, with few or no empty bands, so VASP's warnings of too few bands and of their order are expected. The energy is minimised until a step gains under 3 meV, or for at most 16 steps (twice, if those still gain over 30), in PBEsol from the ground state's orbitals, and then in each other functional from the last one's. That aims at the state which grows out of the ground state, though where the hole pulls an empty level down, electrons can drift into it. Charges are Bader's, from critic2, and count the hole's own. They're only a rough guide to a shift, since a hole makes its atom's basin swell, and the border between two atoms of one element moves easily. So a species' gain of Bader electrons overstates what the hole draws from the slab, most of all where its atom is bonded to the surface. A bond here is a distance within about 0.4 Å of the sum of two covalent radii.", "scale": "", "known_errors": "Our lab check was on OH, water and small molecules on oxides, half of them on TiO₂. r²SCAN missed 14 measured shifts between two lines of one element in one sample by 0.30 eV on average, or 11% of their mean size (HSE06 by 0.31 eV and PBEsol by 0.29 eV), and by 1.1 at most, and had the right sign in 14 of the 14 of 0.2 eV or more. It missed 4 distances between lines of unlike elements by 0.34 eV on average, or 0.16% (HSE06 by 0.26 eV and PBEsol by 0.53 eV), and by 0.5 at most. That met our own marks. It had no case like this one, with such a species on this sort of substrate, so these values' errors may be larger. A transition metal's own line in a compound is less sure: r²SCAN missed 6 measured shifts of Ti, Cr, Fe and Co between gases by 0.45 eV on average, or 18% (HSE06 by 0.30 eV). The scale of Mo is set in a metallic crystal, and carries over to other materials less well. On such scales r²SCAN's binding energies of gases were off from measurements by -0.1 to +0.1 eV for Sn, -1.2 to -0.3 eV for Ti, -1.1 to -0.3 eV for Cr, +0.3 to +0.4 eV for Fe and +0.2 to +0.9 eV for Co (at most 0.3%), and no other element was tested. A distance between such a line and another element's has that error too, and shifts between like compounds should be surer. On the molecules by which we chose the PAW files, r²SCAN's shifts differed on average from those of all-electron PySCF, whose whole core relaxes, by 0.17 eV for Mo (3%; 4 molecules; 0.04 eV in the final-state part alone), 0.03 eV for O (2%; 8 molecules; 0.05 eV in the final-state part alone), 0.05 eV for C (1%; 10 molecules; 0.03 eV in the final-state part alone), 0.18 eV for Si (7%; 6 molecules; 0.11 eV in the final-state part alone) and 0.04 eV for N (1%; 8 molecules; 0.02 eV in the final-state part alone). In tests on a few insulators and semiconductors, a line moved by 0.03 eV on average and 0.16 at most with the holes twice as far apart, at the same coverage (21 holes, in PBEsol); by 0.03 eV on average and 0.10 at most with a thicker slab (9 holes, in PBEsol); by 0.01 eV on average and 0.08 at most with a finer k-mesh (15 holes, in PBEsol); by 0.03 eV on average and 0.13 at most with a cutoff of 600 eV and exact projectors (9 holes, in r²SCAN). Between our thin slabs of one compound, the distance of the substrate's own lines from each other varies by up to about 0.4 eV (0.7 in SrTiO₃). No shift of a surface species from a free molecule was checked against measurements, and such a one also has the error of the face's vacuum level. The lines are for this coverage, and include the field of the species in the other cells. In three PBEsol tests outside metals, a quarter of the coverage moved a line by 0.14 to 0.37 eV, or 14 to 27% of the species' change to the vacuum level. A line also depends on its structure: bonds 0.02 Å shorter moved one molecule's Hf 4f by 0.22 eV.", "substrate": {"about": "Its own lines are of a hole on one atom near the clean slab's middle, which is only 3 Å under its outermost atoms, moved by their initial-state shifts to the mean of that element's atoms there.", "binding_energy_eV": {"Si 2p3/2": {"r²SCAN": 106.81, "HSE06": 106.81, "PBEsol": 106.73}, "N 1s": {"r²SCAN": 402.64, "HSE06": 402.66, "PBEsol": 402.81}}, "standard_deviation_of_those_atoms'_levels_in_r²SCAN_eV": {"Si": 0.15, "N": 0.25}, "electronic_permittivity_in_the_slab's_middle_in_r²SCAN": 4.2, "change_of_the_vacuum_level_from_the_clean_face's_in_r²SCAN_eV": -0.1}, "lines": [{"line": "Mo 3d5/2", "atom": "Mo1", "which_is": "Mo in Mo(CO)6, bonded to 6 C, and to Si of the surface", "atoms_like_it_with_itself": 1, "bond_lengths_ang": {"C": [1.98, 2.05, 2.05, 2.14, 2.18, 2.22], "surface Si": [2.56]}, "height_over_the_clean_face's_outermost_heavy_atom_ang": 2.1, "binding_energy_eV": {"r²SCAN": 234.19, "HSE06": 234.35, "PBEsol": 234.07}, "shifts": [{"from": "free Mo(CO)6's Mo bonded to 6 C", "eV": {"r²SCAN": -0.65, "HSE06": -0.5, "PBEsol": -0.73}, "initial-state_part_in_r²SCAN_eV": 0.58, "final-state_part_in_r²SCAN_eV": -1.23}], "in_r²SCAN": {"bader_charge_without_and_with_the_hole_e": [1.33, 0.94], "species'_gain_of_bader_electrons_with_the_hole": 0.5, "correction_for_the_hole's_images_already_included_eV": 2.21}}, {"line": "O 1s", "atom": "O2", "which_is": "O in Mo(CO)6, bonded to C, and to Si of the surface", "atoms_like_it_with_itself": 2, "bond_lengths_ang": {"C": [1.32], "surface Si": [1.71]}, "height_over_the_clean_face's_outermost_heavy_atom_ang": 0.9, "binding_energy_eV": {"r²SCAN": 538.05, "HSE06": 538.03, "PBEsol": 538.12}, "shifts": [{"from": "free Mo(CO)6's O bonded to C", "eV": {"r²SCAN": -1.74, "HSE06": -1.77, "PBEsol": -1.68}, "initial-state_part_in_r²SCAN_eV": -0.84, "final-state_part_in_r²SCAN_eV": -0.9}], "in_r²SCAN": {"bader_charge_without_and_with_the_hole_e": [-1.39, -0.81], "species'_gain_of_bader_electrons_with_the_hole": 0.35, "correction_for_the_hole's_images_already_included_eV": 2.05}}, {"line": "C 1s", "atom": "C3", "which_is": "C in Mo(CO)6, bonded to O and Mo, and to N of the surface", "atoms_like_it_with_itself": 2, "bond_lengths_ang": {"O": [1.37], "Mo": [2.18], "surface N": [1.35]}, "height_over_the_clean_face's_outermost_heavy_atom_ang": 0.8, "doubt": "Its energy was slow to settle, probably as electrons drifted into a level that the hole pulls down. So every functional's value may include some or all of that transfer, and a measured line may be split, or lie higher. ", "binding_energy_eV": {"r²SCAN": 292.46, "HSE06": 292.81, "PBEsol": 292.49}, "shifts": [{"from": "free Mo(CO)6's C bonded to O and Mo", "eV": {"r²SCAN": -0.94, "HSE06": -0.95, "PBEsol": -0.91}, "initial-state_part_in_r²SCAN_eV": 0.77, "final-state_part_in_r²SCAN_eV": -1.71}], "in_r²SCAN": {"bader_charge_without_and_with_the_hole_e": [0.94, 0.01], "species'_gain_of_bader_electrons_with_the_hole": 1.04, "range_of_the_like_atoms'_initial-state_shifts_from_this_one_eV": [0.0, 0.07], "correction_for_the_hole's_images_already_included_eV": 2.09}}, {"line": "O 1s", "atom": "O4", "which_is": "O in Mo(CO)6, bonded to C", "atoms_like_it_with_itself": 3, "bond_lengths_ang": {"C": [1.14]}, "height_over_the_clean_face's_outermost_heavy_atom_ang": 4.0, "binding_energy_eV": {"r²SCAN": 538.85, "HSE06": 538.93, "PBEsol": 538.83}, "shifts": [{"from": "free Mo(CO)6's O bonded to C", "eV": {"r²SCAN": -0.93, "HSE06": -0.86, "PBEsol": -0.96}, "initial-state_part_in_r²SCAN_eV": 0.15, "final-state_part_in_r²SCAN_eV": -1.08}], "in_r²SCAN": {"bader_charge_without_and_with_the_hole_e": [-1.13, -0.68], "species'_gain_of_bader_electrons_with_the_hole": 0.36, "range_of_the_like_atoms'_initial-state_shifts_from_this_one_eV": [-0.43, 0.1], "correction_for_the_hole's_images_already_included_eV": 2.3}}, {"line": "O 1s", "atom": "O5", "which_is": "O in Mo(CO)6, bonded to C", "atoms_like_it_with_itself": 1, "bond_lengths_ang": {"C": [1.13]}, "height_over_the_clean_face's_outermost_heavy_atom_ang": 3.7, "doubt": "Its energy was slow to settle, probably as electrons drifted into a level that the hole pulls down. So every functional's value may include some or all of that transfer, and a measured line may be split, or lie higher. ", "binding_energy_eV": {"r²SCAN": 539.81, "HSE06": 539.94, "PBEsol": 539.72}, "shifts": [{"from": "free Mo(CO)6's O bonded to C", "eV": {"r²SCAN": 0.02, "HSE06": 0.15, "PBEsol": -0.07}, "initial-state_part_in_r²SCAN_eV": 0.9, "final-state_part_in_r²SCAN_eV": -0.88}], "in_r²SCAN": {"bader_charge_without_and_with_the_hole_e": [-1.1, -0.66], "species'_gain_of_bader_electrons_with_the_hole": 0.38, "correction_for_the_hole's_images_already_included_eV": 2.28}}, {"line": "C 1s", "atom": "C6", "which_is": "C in Mo(CO)6, bonded to O and Mo", "atoms_like_it_with_itself": 3, "bond_lengths_ang": {"O": [1.15], "Mo": [1.98]}, "height_over_the_clean_face's_outermost_heavy_atom_ang": 2.3, "binding_energy_eV": {"r²SCAN": 292.42, "HSE06": 292.81, "PBEsol": 292.41}, "shifts": [{"from": "free Mo(CO)6's C bonded to O and Mo", "eV": {"r²SCAN": -0.97, "HSE06": -0.95, "PBEsol": -0.99}, "initial-state_part_in_r²SCAN_eV": 0.3, "final-state_part_in_r²SCAN_eV": -1.27}], "in_r²SCAN": {"bader_charge_without_and_with_the_hole_e": [0.84, 0.24], "species'_gain_of_bader_electrons_with_the_hole": 0.42, "range_of_the_like_atoms'_initial-state_shifts_from_this_one_eV": [-0.03, 0.1], "correction_for_the_hole's_images_already_included_eV": 2.22}}, {"line": "C 1s", "atom": "C7", "which_is": "C in Mo(CO)6, bonded to O and Mo", "atoms_like_it_with_itself": 1, "bond_lengths_ang": {"O": [1.13], "Mo": [2.14]}, "height_over_the_clean_face's_outermost_heavy_atom_ang": 3.1, "doubt": "Its energy was slow to settle, probably as electrons drifted into a level that the hole pulls down. So every functional's value may include some or all of that transfer, and a measured line may be split, or lie higher. ", "binding_energy_eV": {"r²SCAN": 293.19, "HSE06": 293.7, "PBEsol": 293.14}, "shifts": [{"from": "free Mo(CO)6's C bonded to O and Mo", "eV": {"r²SCAN": -0.21, "HSE06": -0.07, "PBEsol": -0.26}, "initial-state_part_in_r²SCAN_eV": 0.75, "final-state_part_in_r²SCAN_eV": -0.96}], "in_r²SCAN": {"bader_charge_without_and_with_the_hole_e": [1.04, 0.53], "species'_gain_of_bader_electrons_with_the_hole": 0.42, "correction_for_the_hole's_images_already_included_eV": 2.23}}, {"line": "Si 2p3/2", "atom": "Si8", "which_is": "surface Si bonded to 3 N, and to O of the species", "atoms_like_it_with_itself": 1, "bond_lengths_ang": {"N": [1.62, 1.75, 1.8], "species O": [1.71]}, "height_over_the_clean_face's_outermost_heavy_atom_ang": -0.3, "binding_energy_eV": {"r²SCAN": 106.76, "HSE06": 106.78, "PBEsol": 106.68}, "shifts": [{"from": "the substrate's own line", "eV": {"r²SCAN": -0.05, "HSE06": -0.03, "PBEsol": -0.04}, "initial-state_part_in_r²SCAN_eV": -0.13, "final-state_part_in_r²SCAN_eV": 0.08}], "in_r²SCAN": {"bader_charge_without_and_with_the_hole_e": [3.09, 3.08], "correction_for_the_hole's_images_already_included_eV": 1.94}}, {"line": "Si 2p3/2", "atom": "Si9", "which_is": "surface Si bonded to 3 N, and to O of the species", "atoms_like_it_with_itself": 1, "bond_lengths_ang": {"N": [1.69, 1.74, 1.78], "species O": [1.68]}, "height_over_the_clean_face's_outermost_heavy_atom_ang": -0.3, "binding_energy_eV": {"r²SCAN": 107.92, "HSE06": 107.99, "PBEsol": 107.75}, "shifts": [{"from": "the substrate's own line", "eV": {"r²SCAN": 1.11, "HSE06": 1.17, "PBEsol": 1.03}, "initial-state_part_in_r²SCAN_eV": 1.12, "final-state_part_in_r²SCAN_eV": -0.01}], "in_r²SCAN": {"bader_charge_without_and_with_the_hole_e": [3.07, 2.99], "correction_for_the_hole's_images_already_included_eV": 1.96}}, {"line": "N 1s", "atom": "N10", "which_is": "surface N bonded to 2 Si, and to C of the species", "atoms_like_it_with_itself": 2, "bond_lengths_ang": {"Si": [1.75, 1.78], "species C": [1.35]}, "height_over_the_clean_face's_outermost_heavy_atom_ang": -0.3, "binding_energy_eV": {"r²SCAN": 403.94, "HSE06": 403.99, "PBEsol": 404.05}, "shifts": [{"from": "the substrate's own line", "eV": {"r²SCAN": 1.3, "HSE06": 1.34, "PBEsol": 1.23}, "initial-state_part_in_r²SCAN_eV": 1.29, "final-state_part_in_r²SCAN_eV": 0.01}], "in_r²SCAN": {"bader_charge_without_and_with_the_hole_e": [-1.91, -1.54], "range_of_the_like_atoms'_initial-state_shifts_from_this_one_eV": [0.0, 0.15], "correction_for_the_hole's_images_already_included_eV": 2.02}}, {"line": "Si 2p3/2", "atom": "Si11", "which_is": "surface Si bonded to 3 N, and to Mo of the species", "atoms_like_it_with_itself": 1, "bond_lengths_ang": {"N": [1.76, 1.78, 1.79], "species Mo": [2.56]}, "height_over_the_clean_face's_outermost_heavy_atom_ang": -0.1, "binding_energy_eV": {"r²SCAN": 107.11, "HSE06": 107.16, "PBEsol": 107.09}, "shifts": [{"from": "the substrate's own line", "eV": {"r²SCAN": 0.31, "HSE06": 0.34, "PBEsol": 0.36}, "initial-state_part_in_r²SCAN_eV": 0.83, "final-state_part_in_r²SCAN_eV": -0.52}], "in_r²SCAN": {"bader_charge_without_and_with_the_hole_e": [2.31, 2.03], "correction_for_the_hole's_images_already_included_eV": 2.05}}], "agreement_of_the_functionals": {"shifts_whose_sign_they_agree_on": 8, "shifts_whose_sign_they_disagree_on": 0, "other_shifts_within_0.1_eV_of_zero_in_one_or_more": 3, "their_mean_span": "0.11 eV, or 15% of the shifts' mean size"}, "clean_face's_top_atoms'_binding_energies_in_r²SCAN_eV": ["N bonded to 3 Si, 0.0 Å deep: 404.16", "Si bonded to 3 N, 0.5 Å deep: 107.24", "N bonded to 2 Si, 0.2 Å deep: 401.74", "Si bonded to 4 N, 1.6 Å deep: 106.64", "N bonded to 3 Si, 1.7 Å deep: 402.12", "N bonded to 3 Si, 1.7 Å deep: 402.98"], "structure": {"about": "In Å, with z along the outward normal. The atoms with lines are numbered, and the rest of the species and the slab's nearest atoms follow.", "cell_ang": [[13.158, 0.0, 0.0], [-6.579, 11.395, 0.0], [0.0, 0.0, 22.0]], "atoms": ["Mo1 0.00 0.00 0.00", "O2 1.58 2.47 -1.20", "C3 -1.61 0.61 -1.33", "O4 2.59 -0.07 1.85", "O5 -0.37 2.83 1.58", "C6 0.28 -1.96 0.16", "C7 -0.28 1.87 0.99", "Si8 1.11 3.61 -2.38", "Si9 -3.08 1.76 -2.43", "N10 -2.25 0.19 -2.44", "Si11 0.81 -0.97 -2.23", "O 0.48 -3.06 0.43", "C 1.64 -0.07 1.22", "C -1.64 -0.58 1.07", "O -2.61 -0.86 1.61", "C 1.34 1.17 -1.33", "O -2.20 1.81 -1.00", "N 1.79 0.52 -2.41", "N -0.48 3.87 -2.40", "N -2.53 2.53 -3.83", "N -4.77 1.45 -2.13", "Si -1.79 -0.81 -3.81", "N 1.73 2.88 -3.85", "N -0.07 -0.96 -3.76", "N 1.93 -2.34 -2.17", "N 1.93 5.18 -2.10", "Si -5.57 2.92 -2.57", "Si 2.42 1.32 -3.86", "N -2.23 0.07 -5.25", "Si -2.95 1.66 -5.28", "Si 1.07 -3.78 -2.58", "N -4.60 4.18 -2.36", "N -2.50 -2.35 -3.75", "Si -1.42 3.91 -3.75", "Si 1.20 3.67 -5.28", "Si 3.58 5.20 -2.56", "Si 0.86 -0.95 -5.25", "Si 1.10 6.62 -2.59", "N -0.51 -3.71 -2.35", "Si -5.58 0.01 -2.60", "N -4.83 -0.90 -3.81"]}, "run_times": ["the ground state of a slab in VASP, in PBEsol and then r²SCAN and then HSE06, with its answer to a field (136 atoms): 1,821 s on 16 vCPUs (AMD EPYC).", "a core hole of a slab in VASP, in PBEsol and then r²SCAN and then HSE06, 11 runs (136 atoms): 801 to 1,273 s each on 16 vCPUs (AMD EPYC, Intel Xeon)."]}